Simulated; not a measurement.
{"material": "Ti₅Sn₃ on AlGaN₂(000-1)", "family": "contacts to nitride semiconductors", "design": {"semiconductor": "AlGaN2", "face": "(000-1)", "contact": "Ti5Sn3"}, "name": "Ti₅Sn₃ on AlGaN₂(000-1)", "semiconductor": "AlGaN2", "semiconductor_face": "(000-1)", "contact": "Ti5Sn3", "contact_structure": "relaxed from COD 1541129", "contact_space_group": "P6_3/mcm", "spin": "none, so any magnetic order is left out", "terminating_element": null, "segregated_element": null, "method": "Periodic cells of alternating semiconductor and contact, each with two interfaces and its own orientation of the contact, which takes the strain. The learned potential PET-MAD chose each cell's endings and arrangement. Our DFT code then relaxed all but the semiconductor's middle in r²SCAN (PAW, 480 eV). A barrier joins r²SCAN's Fermi level to the bulk's HSE06 band edges through the electrostatic potential in that middle, with spin–orbit coupling in the valence edge. It is the named face's, and the interface energy is the mean of that face's and the opposite one's. The interface energy is against the bulk semiconductor and the strained contact, whose strain energy is the learned potential's, at the chemical potentials given, which are in the middle of any range that is left free, and against the pure element for any added atoms. That with no reservoir has each cell at the potentials that favour it least, of those that the two crystals allow with the difference between the two mixed elements held as given. A relaxation has settled once its forces are under 0.12 eV/Å and the next step promises under 0.03 eV, or once they are under 0.35 eV/Å and two steps have gained under 0.03 eV.", "check_against_measurements": {"summary": "This method failed its comparison with measurements on such contacts. Against published electron barriers of 13 contacts on GaN and AlN, it was 1.16 eV off (root mean square), though studies of n-type and p-type layers differ by more than that among themselves. Within one study, the difference between two contacts was 1.00 eV off, which is worse than the 0.42 eV of predicting none. AlGaN₂, BN, most compounds and interface energies are unchecked. That comparison came before the search was made to favour stoichiometric faces, and a rerun of most of its cases was still worse than predicting none. The calculated gaps of GaN and AlN are 3.15 and 5.61 eV, against a measured 3.43 (Liu et al., MRS Proceedings) and 6.02 (Physical Review B 82, 075208, 2010). So these values are this method's, and aren't known to be a real contact's.", "properties": {}}, "notes": ["with one cell, the barrier is that of the arrangement found, and another search could give a different one", "across this face the ordered alloy is a stack of pure planes, and each face is tried with only three of its four endings, so which parent compound's layer the contact meets, and a surplus of up to a plane, needn't be a preference", "on this polar face the barrier is rough, as the potential's slope in the semiconductor's middle is followed in a straight line to the face", "every interface is clean and at 0 K; the search lets the outer 3 to 4 Å of each crystal mix, which for a reactive metal can take up most or all of the contact, as that may be only 11 Å thick", "the search is short and can miss the lowest arrangement, and the barriers have no image lowering or band bending", "the k-mesh is shifted to leave out the zone's centre, so states at a band's very edge aren't sampled; a negative barrier means that the Fermi level lies in the band, and its size is rough", "VASP supplied the band edges' small steps from the k-mesh to the true extrema, and the spin–orbit shift", "the two mixed elements' chemical potentials differ as the energies of formation of AlN and GaN do, or as nearly as the contact allows", "in choosing the cells, any more or less N than a stoichiometric face has was priced at whichever end of the semiconductor's range of chemical potentials favours it least", "AlGaN₂ is an ordered crystal, which stands for the alloy with equal parts", "the search could add or remove outer atoms, so the element that meets the contact needn't be the one that usually ends this face"], "caution": "Some of these results are doubtful; see the notes after them.", "electron_barrier_eV": 1.67, "hole_barrier_eV": 2.52, "hse06_band_gap_eV": 4.18, "interface_energy_J_per_m2": 0.22, "interface_energy_with_no_reservoir_J_per_m2": 0.88, "values_are": "means over the cells", "cells_without_a_result": 0, "barrier_standard_error_eV": 0.27, "barrier_standard_error_is": "from the 0.27 eV by which such a contact's cells usually scatter", "chemical_potentials_against_the_elements_eV": {"Al": -2.6, "Ga": -0.65, "N": -0.65, "Ti": -0.36, "Sn": -0.59}, "cells": [{"contact_face": "(0001)", "contact_strains_percent": [3.5, 3.5], "area_angstrom2": 60.0, "formula": "Al29Ga28N63Sn18Ti33", "electron_barrier_eV": 1.67, "hole_barrier_eV": 2.52, "interface_energy_J_per_m2": 0.22, "rough_electron_barrier_at_the_opposite_face_eV": 1.17, "k_mesh": [4, 4, 1], "largest_force_eV_per_angstrom": 0.067, "relaxation_settled": true, "thickest_mixed_layer_angstrom": 0.0, "contact_atoms": 51, "contact_atoms_over_3.6_angstrom_from_the_semiconductors": 32, "structure_from_the_learned_potential": {"lattice_angstrom": [[6.291, 5.448, 0.0], [-7.864, 2.724, 0.0], [3.419, -0.917, 38.553]], "species": ["Ti", "Ti", "Sn", "Sn", "Sn", "Ti", "Sn", "Ti", "N", "Ti", "Ti", "Ti", "Ti", "N", "N", "N", "N", "N", "Al", "N", "Ga", "N", "Ga", "Ga", "Ga", "Ga", "N", "Ga", "N", "N", "N", "N", "N", "Ga", "Al", "Al", "Al", "Al", "Al", "Al", "Al", "N", "N", "N", "N", "N", "N", "N", "Ga", "Ga", "Ga", "Ga", "Ga", "Ga", "Ga", "N", "N", "N", "N", "N", "N", "N", "Al", "Al", "Al", "Al", "Al", "Al", "Al", "N", "N", "N", "N", "N", "N", "N", "Ga", "Ga", "Ga", "Ga", "Ga", "Ga", "Ga", "N", "N", "N", "N", "N", "N", "N", "Al", "Al", "Al", "Al", "Al", "Al", "Al", "N", "N", "N", "N", "N", "N", "N", "Ga", "Ga", "Ga", "Ga", "Ga", "Ga", "Ga", "N", "N", "N", "N", "N", "N", "N", "Al", "Al", "Al", "Al", "Al", "Al", "Al", "N", "N", "N", "N", "N", "N", "N", "Ti", "Ti", "Ti", "Sn", "Ti", "Sn", "Ti", "Sn", "Sn", "Sn", "Ti", "Ti", "Ti", "Ti", "Ti", "Sn", "Sn", "Sn", "Ti", "Ti", "Ti", "Ti", "Ti", "Sn", "Sn", "Sn", "Ti", "Ti", "Ti", "Ti", "Ti", "Sn", "Sn", "Sn", "Ti", "Ti", "Ti", "Ti", "Ti"], "cartesian_positions_angstrom": [[4.396, 5.43, -13.365], [-4.562, 5.424, -13.397], [-6.96, 3.173, -13.259], [1.55, 5.098, -13.064], [-2.622, 3.368, -13.07], [-1.389, 5.949, -12.97], [1.541, 2.616, -11.185], [-4.747, 2.729, -10.898], [-1.503, 6.182, -10.724], [-3.308, 5.432, -10.797], [-1.669, 8.107, -10.71], [-1.567, 2.764, -10.596], [3.187, 5.441, -10.627], [1.57, 6.401, -9.95], [0.014, 3.67, -9.907], [-6.319, 3.451, -9.952], [-3.218, 3.602, -9.924], [-1.576, 0.964, -9.853], [0.15, 5.387, -10.611], [3.248, 3.731, -9.818], [-6.273, 3.624, -7.993], [0.034, 5.438, -7.313], [-3.161, 3.619, -7.95], [0.021, 3.609, -7.952], [3.136, 3.645, -7.907], [-1.587, 0.92, -7.89], [0.005, 0.014, -7.297], [1.592, 6.386, -7.967], [-1.572, 2.742, -7.293], [1.577, 2.7, -7.307], [-3.163, 5.426, -7.274], [-4.724, 2.729, -7.29], [3.133, 5.462, -7.272], [-1.576, 6.341, -7.604], [-4.72, 2.722, -5.381], [-3.168, 5.43, -5.343], [-1.574, 2.733, -5.378], [0.031, 5.432, -5.361], [0.007, 0.025, -5.352], [1.574, 2.715, -5.387], [3.144, 5.454, -5.367], [-6.287, 3.632, -4.824], [3.139, 3.633, -4.829], [-3.149, 3.624, -4.822], [-1.569, 6.352, -4.873], [-1.571, 0.913, -4.831], [0.005, 3.626, -4.832], [1.574, 6.358, -4.822], [-6.291, 3.632, -2.846], [3.145, 3.632, -2.846], [-3.145, 3.632, -2.846], [-1.573, 6.356, -2.846], [-1.573, 0.908, -2.846], [0.0, 3.632, -2.846], [1.573, 6.356, -2.846], [-4.718, 2.724, -2.178], [-3.145, 5.448, -2.178], [-1.573, 2.724, -2.178], [0.0, 5.448, -2.178], [0.0, 0.0, -2.178], [1.573, 2.724, -2.178], [3.145, 5.448, -2.178], [-4.718, 2.724, -0.286], [-3.145, 5.448, -0.286], [-1.573, 2.724, -0.286], [0.0, 5.448, -0.286], [0.0, 0.0, -0.286], [1.573, 2.724, -0.286], [3.145, 5.448, -0.286], [-6.291, 3.632, 0.286], [3.145, 3.632, 0.286], [-3.145, 3.632, 0.286], [-1.573, 6.356, 0.286], [-1.573, 0.908, 0.286], [0.0, 3.632, 0.286], [1.573, 6.356, 0.286], [-6.291, 3.632, 2.252], [3.145, 3.632, 2.252], [-3.145, 3.632, 2.252], [-1.573, 6.356, 2.252], [-1.573, 0.908, 2.252], [0.0, 3.632, 2.252], [1.573, 6.356, 2.252], [-4.718, 2.724, 2.919], [-3.145, 5.448, 2.919], [-1.573, 2.724, 2.919], [0.0, 5.448, 2.919], [0.0, 0.0, 2.919], [1.573, 2.724, 2.919], [3.145, 5.448, 2.919], [-4.717, 2.724, 4.81], [-3.142, 5.45, 4.805], [-1.572, 2.725, 4.804], [0.002, 5.447, 4.805], [0.0, 0.001, 4.803], [1.573, 2.725, 4.806], [3.145, 5.448, 4.798], [-6.294, 3.632, 5.392], [3.147, 3.637, 5.394], [-3.142, 3.634, 5.392], [-1.57, 6.357, 5.393], [-1.578, 0.906, 5.394], [-0.002, 3.632, 5.395], [1.577, 6.349, 5.397], [-1.585, 0.904, 7.339], [3.15, 3.648, 7.339], [-1.572, 6.364, 7.34], [1.581, 6.344, 7.347], [-0.002, 3.633, 7.345], [-3.137, 3.633, 7.34], [-6.298, 3.632, 7.342], [-4.715, 2.716, 7.984], [1.582, 2.736, 8.009], [-3.149, 5.458, 8.015], [6.269, 5.453, 8.03], [-1.565, 2.709, 8.032], [-0.003, 5.453, 8.035], [3.151, 5.449, 8.091], [-4.705, 2.734, 9.847], [1.584, 2.71, 9.873], [-3.149, 5.447, 9.882], [-0.025, 0.017, 9.906], [-1.575, 2.705, 9.91], [0.002, 5.461, 9.909], [3.155, 5.452, 9.988], [-6.287, 3.61, 10.352], [-3.137, 3.634, 10.386], [0.013, 3.623, 10.461], [-1.589, 6.369, 10.488], [1.573, 6.385, 10.511], [3.144, 3.613, 10.565], [-1.576, 0.914, 10.656], [0.088, 3.801, 12.406], [-1.412, 6.324, 12.447], [1.426, 6.287, 12.472], [-6.365, 3.642, 12.536], [3.034, 3.527, 12.546], [-2.947, 3.809, 12.573], [-1.611, 0.967, 12.725], [-3.066, 6.909, 14.712], [-3.678, 2.267, 14.899], [0.701, 2.468, 14.89], [1.857, 5.018, 14.993], [-0.28, 7.46, 15.03], [-1.183, 4.646, 15.04], [-1.42, 1.144, 16.171], [-4.564, 4.826, 16.042], [3.216, 4.63, 17.517], [-2.362, 3.553, 17.495], [-6.767, 3.49, 17.521], [-4.754, 1.487, 17.558], [0.482, 3.817, 17.524], [-1.808, 6.385, 17.382], [-1.425, 1.166, 18.851], [-4.571, 4.79, 18.811], [0.791, 2.502, 20.174], [-2.905, 6.744, 20.132], [-3.674, 2.398, 20.169], [-1.286, 4.428, 20.121], [2.086, 5.041, 20.224], [-6.5, 2.202, 20.142], [-1.401, 1.114, 21.484], [-4.549, 4.829, 21.53], [3.26, 4.617, 22.901], [-2.308, 3.55, 22.736], [-6.7, 3.459, 22.799], [-4.734, 1.43, 22.778], [0.549, 3.742, 22.862], [-1.776, 6.374, 22.847], [-1.29, 1.198, 24.134], [-4.494, 4.76, 24.329]]}, "structure_relaxed_in_r2scan": {"lattice_angstrom": [[6.291, 5.448, 0.0], [-7.864, 2.724, 0.0], [3.43, -1.441, 38.587]], "species": ["Ti", "Ti", "Sn", "Sn", "Sn", "Ti", "Sn", "Ti", "N", "Ti", "Ti", "Ti", "Ti", "N", "N", "N", "N", "N", "Al", "N", "Ga", "N", "Ga", "Ga", "Ga", "Ga", "N", "Ga", "N", "N", "N", "N", "N", "Ga", "Al", "Al", "Al", "Al", "Al", "Al", "Al", "N", "N", "N", "N", "N", "N", "N", "Ga", "Ga", "Ga", "Ga", "Ga", "Ga", "Ga", "N", "N", "N", "N", "N", "N", "N", "Al", "Al", "Al", "Al", "Al", "Al", "Al", "N", "N", "N", "N", "N", "N", "N", "Ga", "Ga", "Ga", "Ga", "Ga", "Ga", "Ga", "N", "N", "N", "N", "N", "N", "N", "Al", "Al", "Al", "Al", "Al", "Al", "Al", "N", "N", "N", "N", "N", "N", "N", "Ga", "Ga", "Ga", "Ga", "Ga", "Ga", "Ga", "N", "N", "N", "N", "N", "N", "N", "Al", "Al", "Al", "Al", "Al", "Al", "Al", "N", "N", "N", "N", "N", "N", "N", "Ti", "Ti", "Ti", "Sn", "Ti", "Sn", "Ti", "Sn", "Sn", "Sn", "Ti", "Ti", "Ti", "Ti", "Ti", "Sn", "Sn", "Sn", "Ti", "Ti", "Ti", "Ti", "Ti", "Sn", "Sn", "Sn", "Ti", "Ti", "Ti", "Ti", "Ti", "Sn", "Sn", "Sn", "Ti", "Ti", "Ti", "Ti", "Ti"], "cartesian_positions_angstrom": [[4.071, 6.313, -13.18], [-4.673, 5.948, -13.313], [-7.232, 3.692, -13.17], [1.389, 5.51, -13.056], [-2.737, 3.844, -13.06], [-1.451, 6.396, -13.208], [1.702, 2.708, -10.995], [-4.74, 2.567, -11.135], [-1.578, 6.242, -9.782], [-3.158, 5.379, -10.58], [-1.569, 8.027, -10.578], [-1.633, 2.614, -10.697], [3.168, 5.457, -10.576], [1.534, 6.316, -9.954], [-0.012, 3.634, -10.019], [-6.279, 3.484, -9.958], [-3.195, 3.52, -9.947], [-1.54, 0.881, -9.811], [-0.064, 5.462, -10.606], [3.262, 3.649, -9.771], [-6.274, 3.589, -8.001], [0.026, 5.402, -7.291], [-3.161, 3.586, -7.966], [0.014, 3.601, -8.022], [3.156, 3.61, -7.86], [-1.56, 0.883, -7.865], [0.022, -0.026, -7.257], [1.571, 6.343, -7.984], [-1.561, 2.721, -7.295], [1.562, 2.681, -7.31], [-3.148, 5.388, -7.24], [-4.721, 2.692, -7.288], [3.135, 5.442, -7.254], [-1.576, 6.312, -7.853], [-4.718, 2.705, -5.39], [-3.146, 5.418, -5.359], [-1.566, 2.719, -5.391], [0.014, 5.422, -5.39], [0.012, -0.015, -5.368], [1.565, 2.7, -5.4], [3.14, 5.44, -5.367], [-6.283, 3.619, -4.806], [3.14, 3.616, -4.813], [-3.144, 3.606, -4.803], [-1.566, 6.335, -4.811], [-1.568, 0.898, -4.812], [0.005, 3.614, -4.81], [1.569, 6.344, -4.803], [-6.291, 3.632, -2.846], [3.145, 3.632, -2.846], [-3.145, 3.632, -2.846], [-1.573, 6.356, -2.846], [-1.573, 0.908, -2.846], [0.0, 3.632, -2.846], [1.573, 6.356, -2.846], [-4.718, 2.724, -2.178], [-3.145, 5.448, -2.178], [-1.573, 2.724, -2.178], [0.0, 5.448, -2.178], [0.0, 0.0, -2.178], [1.573, 2.724, -2.178], [3.145, 5.448, -2.178], [-4.718, 2.724, -0.286], [-3.145, 5.448, -0.286], [-1.573, 2.724, -0.286], [0.0, 5.448, -0.286], [0.0, 0.0, -0.286], [1.573, 2.724, -0.286], [3.145, 5.448, -0.286], [-6.291, 3.632, 0.286], [3.145, 3.632, 0.286], [-3.145, 3.632, 0.286], [-1.573, 6.356, 0.286], [-1.573, 0.908, 0.286], [0.0, 3.632, 0.286], [1.573, 6.356, 0.286], [-6.291, 3.632, 2.252], [3.145, 3.632, 2.252], [-3.145, 3.632, 2.252], [-1.573, 6.356, 2.252], [-1.573, 0.908, 2.252], [0.0, 3.632, 2.252], [1.573, 6.356, 2.252], [-4.718, 2.724, 2.919], [-3.145, 5.448, 2.919], [-1.573, 2.724, 2.919], [0.0, 5.448, 2.919], [0.0, 0.0, 2.919], [1.573, 2.724, 2.919], [3.145, 5.448, 2.919], [-4.713, 2.727, 4.822], [-3.139, 5.452, 4.816], [-1.569, 2.729, 4.814], [0.005, 5.45, 4.814], [0.004, 0.004, 4.813], [1.576, 2.728, 4.817], [3.149, 5.45, 4.807], [-6.29, 3.636, 5.384], [3.152, 3.641, 5.384], [-3.136, 3.638, 5.385], [-1.564, 6.361, 5.385], [-1.574, 0.91, 5.381], [0.003, 3.636, 5.387], [1.581, 6.352, 5.386], [-1.575, 0.911, 7.34], [3.16, 3.655, 7.348], [-1.561, 6.37, 7.349], [1.589, 6.349, 7.351], [0.008, 3.64, 7.354], [-3.124, 3.64, 7.356], [-6.291, 3.638, 7.353], [-4.706, 2.721, 7.957], [1.593, 2.742, 7.989], [-3.136, 5.469, 7.994], [6.277, 5.459, 8.008], [-1.55, 2.713, 8.013], [0.01, 5.458, 8.021], [3.161, 5.46, 8.064], [-4.686, 2.742, 9.84], [1.589, 2.716, 9.877], [-3.131, 5.454, 9.887], [-0.013, 0.025, 9.909], [-1.567, 2.712, 9.92], [0.018, 5.472, 9.921], [3.177, 5.474, 9.983], [-6.276, 3.615, 10.308], [-3.125, 3.645, 10.329], [0.021, 3.632, 10.439], [-1.57, 6.381, 10.464], [1.592, 6.401, 10.493], [3.154, 3.63, 10.51], [-1.555, 0.922, 10.634], [0.104, 3.797, 12.375], [-1.391, 6.317, 12.421], [1.432, 6.272, 12.448], [-6.233, 3.674, 12.512], [3.059, 3.542, 12.468], [-2.94, 3.817, 12.59], [-1.635, 0.997, 12.712], [-3.056, 6.859, 14.677], [-3.787, 2.177, 14.888], [0.588, 2.438, 14.853], [1.949, 4.898, 14.936], [-0.341, 7.569, 14.935], [-0.958, 4.843, 15.174], [-1.498, 1.102, 16.18], [-4.606, 4.775, 15.986], [3.179, 4.569, 17.51], [-2.391, 3.542, 17.452], [-6.801, 3.436, 17.508], [-4.934, 1.294, 17.479], [0.479, 3.676, 17.486], [-1.875, 6.378, 17.378], [-1.479, 1.136, 18.833], [-4.621, 4.752, 18.808], [0.719, 2.465, 20.181], [-2.966, 6.708, 20.146], [-3.759, 2.336, 20.113], [-1.414, 4.337, 20.136], [2.013, 4.996, 20.154], [-6.572, 2.152, 20.163], [-1.502, 1.115, 21.487], [-4.616, 4.736, 21.504], [3.178, 4.575, 22.799], [-2.374, 3.516, 22.791], [-6.819, 3.406, 22.813], [-4.698, 1.481, 22.802], [0.472, 3.681, 22.911], [-1.855, 6.316, 22.894], [-1.486, 1.132, 24.174], [-4.625, 4.743, 24.223]]}}], "notes_on_the_results": {"notes": ["in cell 1 the two interfaces together hold much more N than the semiconductor's formula gives, as the search could add and remove atoms; a real contact with less N to draw on could have another barrier", "the search could add or remove atoms at the chemical potentials given, as if from a reservoir, and the interface energy includes what that gained; had the two crystals been their only source, with pure elements left over or the alloy's proportions shifted, the same cells would give 0.88 J/m², or less if those elements reacted in turn"]}, "run_times": ["structure search with the learned potential PET-MAD (171 atoms): 748 s on 16 vCPUs (AMD EPYC).", "r²SCAN relaxation in our DFT code (171 atoms): 1,147 s on 16 vCPUs (Intel Xeon).", "r²SCAN single point in our DFT code (171 atoms): 2,642 s on 16 vCPUs (Intel Xeon)."]}